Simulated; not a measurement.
{"formula": "CeNiBiH2", "space_group": "P6_3/mmc", "property": "plasma frequency and Fermi velocity", "method": {"name": "r²SCAN", "program": "The DFT code and BoltzTraP2 26.3.1", "known_error": "In our tests on 28 metals, its plasma frequencies missed the measured ones by 13% in the median and were mostly too high, most of all in the magnets Fe and FeSn, at 1.7 and 2.6 times the measured."}, "notes": ["BoltzTraP2 interpolated the bands from 5643 irreducible k-points. The sums over the Fermi surface are at 300 K, without spin–orbit coupling. The plasma frequency is Drude's, unscreened. All electrons are taken to have one mean free path λ, which isn't calculated. Correlations that make electrons heavier are left out.", "These are the figures of the magnetic order that is given, and can change much with that order.", "Where Ce's 4f states lie at the Fermi level, their correlation can make the real velocity and plasma frequency far lower.", "The remaining notes are on the crystal's structure and ground state.", "r²SCAN leaves the 4f electron of trivalent Ce at the Fermi level, which can make an insulator a metal. A partly filled 4f shell has several states in r²SCAN, and a calculation can end in one that is up to 0.1 eV per atom above the lowest.", "r²SCAN can give a metal moments that are too large, or that the real one lacks, and can choose the wrong order."], "caution": "The crystal's structure or ground state is in some doubt; see the notes after the results.", "structure": {"cell": {"a": 4.46, "c": 8.747}, "sites": [["Ce", "2a", 0, 0, 0], ["Ni", "2c", "1/3", "2/3", 0.25], ["Bi", "2d", "1/3", "2/3", 0.75], ["H", "4f", "1/3", "2/3", 0.0697]], "relaxed_in": "r²SCAN", "starting_structure": "a calculated one, made by putting other elements into a structure from the Materials Project or the Crystallography Open Database and relaxing it with the learned potential PET-OMat"}, "values": {"plasma_frequency_eV": 1.78, "rms_fermi_velocity_1e5_m_per_s": 3.32, "resistivity_times_mean_free_path_1e-16_ohm_m2": 55.1, "lowest_plasma_frequency_eV": 1.42, "highest_plasma_frequency_eV": 2.33, "resistivity_times_mean_free_path_along_best_axis_1e-16_ohm_m2": 32.9, "resistivity_times_mean_free_path_along_worst_axis_1e-16_ohm_m2": 83.1}, "ground_state": {"method": "r²SCAN", "program": "dft", "energy_above_hull_meV_per_atom": 11, "magnetic_order": "antiferromagnetic", "kind_of_order_is_decided_in_this_method": false}, "notes_on_the_results": {"notes": ["The plasma frequency is 1.42 eV in the ab plane and 2.33 along c, with a root mean square of 1.78. On their own k-mesh, these sums have 0.16 states per eV and atom at the Fermi level.", "The resistivity times λ is 83.1 × 10⁻¹⁶ Ω m² in the ab plane and 32.9 along c, with a harmonic mean of 55.1.", "The remaining notes are on the crystal's structure and ground state.", "The magnetic order is undecided, since the states that were compared may fill their orbitals differently.", "Spin–orbit coupling takes the ground state's density of states at the Fermi level from 0.17 to 0.13 per eV per atom."]}, "run_times": {"this_property": ["r²SCAN single point with band energies, 25 runs (20 atoms, 320 k-points, spin-polarised): from 2.6 min (bands at 320 k-points) to 8.0 min (bands at 411 k-points) on 16 vCPUs, summing to 1.9 h.", "BoltzTraP2, band interpolation and Boltzmann transport, 5 runs (20 atoms): from 4 s (20 bands, 315 irreducible k-points) to 44 s (20 bands, 2,088 irreducible k-points) on 4 vCPUs (AMD EPYC), summing to 69 s.", "BoltzTraP2, band interpolation and Boltzmann transport (20 atoms, 20 bands, 5,643 irreducible k-points): 1.7 min on 32 vCPUs (AMD EPYC).", "Together these used 32 vCPU-hours."]}}